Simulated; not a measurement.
{"formula": "BaIr2GaB", "space_group": "I4mm", "property": "relaxed structure and formation energy", "method": {"name": "r²SCAN", "program": "our DFT code", "known_error": "On alloys and other crystals with few anions or none in our tests, it missed measured formation enthalpies by 0.05 eV per atom and volumes by 1.5% on average. Its competing phases and elements may have used any of our builds. Put on one zero, their energies agreed within 0.13 meV per atom in nine of ten, but about one magnetic run in fifty ended in another state."}, "notes": ["A learned potential took the relaxation's first steps, and DFT finished it. No distortion of lower symmetry was looked for, except any that an order of spins or orbitals brings, so the crystal may be unstable against one.", "The values with spin–orbit coupling rest on a further run, with no atom moved. All the others leave it out. In our tests on six compounds, our DFT code and VASP differed by 0.01 eV per atom on average in the coupling's effect on the formation energy.", "The hull is built from a list of measured and predicted phases of these elements, in the same method. Most of those were relaxed by a learned potential and then loosely by DFT, which in a few left the potential's cell as it was.", "In our tests the cohesive energies of 22 transition metals missed by 0.4 eV per atom on average, and a compound carries its elements' errors in proportion.", "The states at the Fermi level are averaged over about 0.1 eV.", "Our list of phases has no other structure of this formula, so none was compared."], "values": {"formation_energy_eV_per_atom": -0.598, "energy_above_hull_meV_per_atom": 28, "cohesive_energy_eV_per_atom": 5.66, "band_gap_eV": 0.0, "states_at_fermi_level_per_eV_per_atom": 0.13, "unenhanced_sommerfeld_coefficient_mJ_per_K2_per_mol_of_atoms": 0.32, "density_g_per_cm3": 10.01, "volume_Å3_per_atom": 19.98, "magnetic_order": "none", "formation_energy_with_spin_orbit_eV_per_atom": -0.581, "band_gap_with_spin_orbit_eV": 0.0, "states_at_fermi_level_with_spin_orbit_per_eV_per_atom": 0.13, "dimensions_of_bonding": 3, "is_polar": true, "nearest_neighbours_Å": {"Ir–B": 2.1, "Ir–Ga": 2.48, "Ba–Ir": 3.35}, "neighbours": {"Ba": "4 Ir at 3.35 Å, 4 Ga at 3.47 Å, 5 B (4 at 3.61 and 1 at 3.82 Å) and 4 Ba at 4.08 Å [4 more Ir at 3.91 Å]", "Ir": "2 B at 2.10 Å (153° apart), 2 Ga at 2.48 Å, 4 Ir at 2.89 Å and 2 Ba at 3.35 Å", "Ga": "4 Ir at 2.48 Å, 4 B at 3.45 Å and 4 Ba at 3.47 Å [1 more B at 4.10 Å]", "B": "4 Ir at 2.10 Å and 5 Ba (4 at 3.61 and 1 at 3.82 Å)"}, "lowest_mixture_of_other_formulas": [{"formula": "BaIr2B2", "space_group": "I4/mmm", "share_of_atoms": 0.5, "formation_energy_eV_per_atom": -0.604, "structure_is_from": "the Materials Project"}, {"formula": "BaIr2Ga2", "space_group": "Fddd", "share_of_atoms": 0.5, "formation_energy_eV_per_atom": -0.648, "structure_is_from": "OQMD"}], "energy_above_that_mixture_meV_per_atom": 28}, "structure": {"cell": {"a": 4.082, "c": 11.988}, "sites": [["Ba", "2a", 0, 0, 0], ["Ir", "4b", 0, 0.5, 0.2221], ["Ga", "2a", 0, 0, 0.3389], ["B", "2a", 0, 0, 0.6812]], "relaxed_in": "r²SCAN", "before_relaxation": {"source": "a calculated one from the Open Quantum Materials Database", "space_group": "I4mm", "cell": {"a": 4.108, "c": 12.03}, "sites": [["Ba", "2a", 0, 0, 0], ["Ir", "4b", 0, 0.5, 0.2224], ["Ga", "2a", 0, 0, 0.3413], ["B", "2a", 0, 0, 0.6813]]}}, "notes_on_the_results": {"notes": ["The formation energy is relative to bcc Ba, fcc Ir, α-Ga and α-rhombohedral B.", "No lower state came from starting with parallel spins.", "It has no gap, as the valence and conduction bands overlap, by at least 0.52 eV.", "With spin–orbit coupling it has no gap, as the valence and conduction bands overlap by at least 0.66 eV. Without it there is none, as they overlap by at least 0.52 eV. The two overlaps come from different k-points, so a change in them needn't all be the coupling's."]}, "run_times": {"relaxation_and_ground_state": ["The learned potential PET-MAD, first guess at the structure, which DFT may not use (5 atoms): 14 s on 4 vCPUs (AMD EPYC).", "Our DFT code, r²SCAN single point, 5 runs (5 atoms): from 7 s (288 k-points, light settings) to 12 s (864 k-points) on 4 vCPUs (AMD EPYC), summing to 51 s.", "Our DFT code, r²SCAN relaxation (5 atoms, 400 k-points, 6 steps): 14 s on 4 vCPUs (AMD EPYC).", "Our DFT code, r²SCAN single point with band energies, 2 runs (5 atoms, 512 k-points): 13 s (bands at 14 k-points) and 30 s (bands at 187 k-points) on 4 vCPUs (AMD EPYC).", "Our DFT code, r²SCAN single point with band energies (5 atoms, 512 k-points, bands at 625 k-points): 13 s on 16 vCPUs (AMD EPYC).", "Our DFT code, r²SCAN single point with density of states (5 atoms, 243 k-points, 1,944-point k-mesh for the density of states): 14 s on 4 vCPUs (AMD EPYC).", "Our DFT code, r²SCAN+SOC single point with density of states (5 atoms, 243 k-points, 1,944-point k-mesh for the density of states): 18 s on 16 vCPUs (AMD EPYC).", "Our DFT code, r²SCAN+SOC single point with band energies (5 atoms, 243 k-points, bands at 8 k-points): 18 s on 4 vCPUs (AMD EPYC).", "Together these used 19 vCPU-minutes."]}}